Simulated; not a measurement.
{"formula": "BaGeSi3O9", "space_group": "P-6c2", "property": "elastic stiffness", "method": {"name": "r²SCAN, from the stresses under strains of about 1% with the atoms relaxed, at 0 K", "program": "dft", "known_error": "In our tests of r²SCAN on semiconductors and insulators without moments, the bulk modulus was typically 6% from the measured one (167 crystals), and the shear modulus 4%, mostly too high (57)."}, "notes": ["The constants are the independent ones, in Voigt's notation, with x along a and y in the plane of a and b.", "The first three moduli are a polycrystal's, as Hill's means of Reuss's and Voigt's bounds, and they give the sound speeds and the Debye temperature. The hydrostatic bulk modulus is a single crystal's, in the limit of zero pressure. The minimum conductivity is Cahill's estimate of what vibrations alone would carry in the same solid fully disordered, at high temperature, and isn't the crystal's.", "An elastically stable crystal can still have unstable vibrations.", "The remaining notes are on the crystal's structure and ground state.", "The gap in r²SCAN is typically 20 to 30% too narrow, by our tests."], "values": {"bulk_modulus_GPa": 136, "shear_modulus_GPa": 70.4, "young_modulus_GPa": 180, "poisson_ratio": 0.28, "elastically_stable": true, "elastic_constants_GPa": {"C11": 223, "C12": 77.8, "C13": 91.2, "C33": 261, "C44": 65.7}, "density_g_per_cm3": 4.03, "hydrostatic_bulk_modulus_GPa": 135, "bulk_modulus_bounds_GPa": [135, 136], "shear_modulus_bounds_GPa": [70.2, 70.6], "universal_anisotropy_index": 0.04, "bulk_over_shear_modulus": 1.93, "young_moduli_along_x_y_z_GPa": [180, 180, 206], "linear_compressibilities_along_x_y_z_per_TPa": [2.75, 2.75, 1.91], "longitudinal_sound_speed_km_per_s": 7.55, "transverse_sound_speed_km_per_s": 4.18, "mean_sound_speed_km_per_s": 4.65, "debye_temperature_K": 591, "minimum_lattice_thermal_conductivity_W_per_m_K": 1.6}, "structure": {"cell": {"a": 6.599, "c": 9.572}, "sites": [["Ba", "2a", 0, 0, 0], ["Ge", "2c", "1/3", "2/3", 0], ["Si", "6k", 0.4529, 0.039, 0.25], ["O", "6k", 0.4075, 0.2635, 0.25], ["O", "12l", 0.1013, 0.4281, 0.1097]], "relaxed_in": "r²SCAN", "starting_structure": "a calculated one from the Materials Cloud three-dimensional crystals database, as copied in the data set Massive Atomic Diversity"}, "ground_state": {"method": "r²SCAN", "program": "dft", "energy_above_hull_meV_per_atom": 0, "magnetic_order": "none"}, "run_times": {"this_property": ["r²SCAN relaxation in a fixed cell for the elastic constants, 5 runs (28 atoms, 75 k-points): from 10 s (1 step) to 38 s (5 steps) on 16 vCPUs (AMD EPYC), summing to 2.0 min."]}}